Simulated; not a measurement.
{"formula": "Hf2FeCo3", "space_group": "R-3m", "property": "optical response and colour of a metal", "method": {"name": "r²SCAN", "program": "dft", "known_error": "In our tests on 21 metals, its reflectance near 633 nm missed the measured one by 4 percentage points in the median, but by 19 to 28 in copper, TiN and AuAl₂, and in an earlier test by 38 in VN."}, "notes": ["The spectrum is that of independent particles, without local fields or spin–orbit coupling. The free electrons' damping isn't calculated, but taken as 0.1 eV. The transitions between bands are smeared by 0.1 eV, and their lifetimes, which would smooth peaks and dips, are left out.", "A reflectance is a flat surface's at normal incidence, and the colour is that of its mirror reflection in daylight. They and ε are means over polarisations. The film is free-standing and has that mean ε, and the sunlight is AM1.5G. The sphere is far smaller than the wavelength, and a value for a range is a mean over photon energy.", "These are the figures of the magnetic order that is given, and can change much with that order. The plasma energy and colour can be far off if the moments are false.", "The lowest plasmon is taken as the first energy at which ε₁ rises through zero with an ε₂ under 2, or under 5 if that zero is sharp. The strongest peak of energy loss can lie far higher. Over 8 eV ε₁ often grazes zero, so the plasmon can be many eV wide, and another zero could have counted. Its energy hasn't been tested against measurement.", "The remaining notes are on the crystal's structure and ground state.", "r²SCAN puts the magnetic metals Cr, Fe and Co too low in energy beside many of their compounds, so one that has been made can seem unstable, most of all where that element is among its competing phases.", "r²SCAN can give a metal moments that are too large, or that the real one lacks, and can choose the wrong order."], "structure": {"cell": {"a": 4.953, "c": 11.766}, "sites": [["Hf", "6c", 0, 0, 0.3735], ["Fe", "3a", 0, 0, 0], ["Co", "9d", 0.5, 0, 0.5]], "relaxed_in": "r²SCAN", "starting_structure": "a calculated one from the Alexandria database"}, "values": {"unscreened_plasma_energy_of_free_electrons_eV": 3.3, "least_unscreened_plasma_energy_over_polarisations_eV": 3.22, "polarisation_of_plasmon_and_onset": "none, as they are those of the mean ε", "lowest_plasmon_eV": 18.05, "interband_onset_eV": null, "reflectance_percent": {"450 nm": 58, "550 nm": 59, "633 nm": 61, "650 nm": 61}, "permittivity_at_633_nm": {"ε1": -0.22, "ε2": 32}, "interband_ε2": {"0.5 eV": 58, "0.75 eV": 47, "1 eV": 39, "1.25 eV": 33, "1.5 eV": 35, "2 eV": 30, "3 eV": 19, "5 eV": 7.1}, "plasmonic_quality_−ε1/ε2_at_633_nm": 0.01, "colour_CIELAB": {"L*": 81, "a*": 0, "b*": 1, "C*": 1}, "sunlight_absorbed_by_an_opaque_piece_percent": 40, "daylight_through_a_10_nm_film_percent": 15, "width_of_hyperbolic_range_eV": 0.0, "absorption_of_a_small_sphere_in_water_um2_per_um3": {"400 to 700 nm": 11, "700 to 1350 nm": 3.5}, "mean_interband_ε2_from_800_to_2500_nm": 41}, "ground_state": {"method": "r²SCAN", "program": "dft", "energy_above_hull_meV_per_atom": 71, "magnetic_order": "ferromagnetic"}, "notes_on_the_results": {"notes": ["The free electrons' plasma energy is 3.30 eV (3.2 across c and 3.5 along c). The mean ε₁ first rises through zero at 0.52 eV, but with an ε₂ of 64 that is too damped to count as a plasmon. The lowest zero that is sharp, or has little loss, is the plasmon at 18.05 eV.", "The mean ε₂ of the transitions between bands is already over 1 at 0.3 eV, the lowest energy that is looked at, so no onset is given. A clear window, in which it stays under 1 just above the plasmon, is looked for only where the plasmon lies under 5 eV.", "At 633 nm, by axis, ε is 0.24 + 32i across c and −1.1 + 30i along c.", "The absorption of a small sphere of it in water has no strong, clear peak between 0.5 and 5 eV, but rises to 72 μm² per μm³ by 5 eV. The sphere's plasmon needs ε₁ near −3.5 and a small ε₂.", "From 0.51 eV to 0.69 eV, ε₁ is negative for one polarisation and positive for another, and that is the widest of several such stretches. But to count as hyperbolic it has to be larger in size than ε₂ in both, and no such range is 0.05 eV wide. Within that stretch it comes nearest at 0.54 eV, where ε is 3.2 + 62i across c and −2.8 + 65i along c."]}, "run_times": {"this_property": ["r²SCAN single point with independent-particle optics (6 atoms, 10×10×10 k-mesh, 122 bands, k·p interpolation between the k-points, spin-polarised): 2.4 min on 4 vCPUs (AMD EPYC)."]}}